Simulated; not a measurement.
{"formula": "Ti3V3Au2", "space_group": "R32", "property": "Bader charges", "method": {"name": "r²SCAN, with Bader's analysis of the density", "program": "our DFT code", "known_error": "In our tests on over 100 crystals, our DFT code's and VASP's mean charges of an element differed by 0.01 e in the median, and by about 0.3 e at most, in perchlorates, where our DFT code's match a calculation with all the electrons."}, "notes": ["A Bader charge is not an oxidation state: in a salt it's usually smaller, and in an alloy it also counts how the atoms share the space.", "Our own script averages the atoms' charges, and gives any maximum of the density on a bond between two like atoms of a non-metal or metalloid to those atoms.", "Electrons between the atoms, as in an electride, count as an atom's unless the density has a maximum there.", "The values leave out spin–orbit coupling.", "The remaining notes are on the crystal's structure and ground state.", "A non-collinear magnetic order, of which none was calculated, may be lower.", "r²SCAN can give a metal moments that are too large, or that the real one lacks, and can choose the wrong order."], "values": {"mean_charges_e": {"Ti": 1.09, "V": 0.41, "Au": -2.25}, "mean_basin_volumes_Å3": {"Ti": 11.3, "V": 13.5, "Au": 25.2}}, "structure": {"cell": {"a": 7.061, "c": 8.669}, "sites": [["Ti", "9d", 0.2573, 0, 0], ["V", "9e", 0.7578, 0, 0.5], ["Au", "6c", 0, 0, 0.2456]], "relaxed_in": "r²SCAN", "starting_structure": "a calculated one from the Open Quantum Materials Database"}, "ground_state": {"method": "r²SCAN", "program": "our DFT code", "energy_above_hull_meV_per_atom": 0, "magnetic_order": "antiferromagnetic"}, "run_times": {"this_property": ["Our DFT code, r²SCAN single point with Bader charges (16 atoms, 7×7×7 k-mesh, spin-polarised): 57 s on 16 vCPUs (AMD EPYC)."]}}